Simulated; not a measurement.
{"formula": "Ba11InAs9", "space_group": "Iba2", "property": "relaxed structure and formation energy", "method": {"name": "r²SCAN+rVV10", "program": "dft"}, "notes": ["The hull is built from a list of measured and predicted phases of these elements, in the same method. Most of those were relaxed by a learned potential and then loosely by DFT, which in a few left the potential's cell as it was.", "A label such as Ba1 counts that element's sites, in the structure's order.", "The formation energy is relative to bcc Ba, fcc In and grey As.", "Our list of phases has no other structure of this formula, so none was compared.", "The gap in r²SCAN+rVV10 is typically 20 to 30% too narrow, by our tests."], "values": {"formation_energy_eV_per_atom": -1.33, "energy_above_hull_meV_per_atom": 0, "cohesive_energy_eV_per_atom": 3.93, "band_gap_eV": 1.18, "gap_is_direct": false, "least_direct_gap_eV": 1.23, "density_g_per_cm3": 5.41, "volume_Å3_per_atom": 33.63, "magnetic_order": "none", "dimensions_of_bonding": 3, "is_polar": true, "nearest_neighbours_Å": {"As–As": 2.49, "In–As": 2.77, "Ba–As": 3.13}, "neighbours": {"Ba1": "6 As (2 at 3.20, 2 at 3.34 and 2 at 3.81 Å), 1 In at 3.70 Å and 2 Ba at 3.80 Å [BaAs₆ octahedron, uneven bonds, angles 66 to 100°]", "Ba2": "6 As at 3.13 to 3.53 Å [BaAs₆ octahedron, uneven bonds, angles 73 to 104°]", "Ba3": "6 As at 3.21 to 3.63 Å", "Ba4": "7 As at 3.16 to 4.09 Å and 1 In at 3.49 Å [distorted BaAs₇ pentagonal bipyramid]", "Ba5": "7 As (6 at 3.19 to 3.65 and 1 at 4.09 Å) and 6 Ba at 3.89 to 4.23 Å [distorted BaAs₇ pentagonal bipyramid]", "Ba6": "7 As (5 at 3.17 to 3.53 and 2 at 3.99 to 4.24 Å), 8 Ba at 3.91 to 4.51 Å and 1 In at 3.98 Å", "In": "4 As (2 at 2.77 and 2 at 2.80 Å) and 2 Ba at 3.49 Å [InAs₄ tetrahedron, angles 98 to 120°]", "As1": "8 Ba at 3.17 to 3.63 Å", "As2": "1 As at 2.49 Å and 8 Ba at 3.33 to 4.09 Å", "As3": "1 In at 2.77 Å and 8 Ba at 3.34 to 3.98 Å", "As4": "1 In at 2.80 Å and 8 Ba (6 at 3.30 to 3.56 and 2 at 4.09 to 4.24 Å)", "As5": "8 Ba at 3.13 to 3.99 Å"}, "lowest_mixture_of_other_formulas": [{"formula": "Ba5As4", "space_group": "Cmce", "share_of_atoms": 0.771, "formation_energy_eV_per_atom": -1.375, "structure_is_by_analogy": true}, {"formula": "Ba3InAs3", "space_group": "Pnma", "share_of_atoms": 0.2, "formation_energy_eV_per_atom": -1.234, "structure_is_from": "the Materials Project"}, {"formula": "BaIn2", "space_group": "Imma", "share_of_atoms": 0.029, "formation_energy_eV_per_atom": -0.664, "structure_is_from": "the Materials Project"}], "energy_above_that_mixture_meV_per_atom": -4}, "structure": {"cell": {"a": 12.344, "b": 13.138, "c": 17.418}, "sites": [["Ba", "4a", 0, 0, 0], ["Ba", "8c", 0.0778, 0.2773, 0.0277], ["Ba", "8c", 0.0968, 0.2708, 0.3399], ["Ba", "8c", 0.1512, 0.1749, 0.6818], ["Ba", "8c", 0.1833, 0.4463, 0.5569], ["Ba", "8c", 0.1856, 0.4433, 0.816], ["In", "4a", 0, 0, 0.2876], ["As", "4b", 0, 0.5, 0.4344], ["As", "8c", 0.0298, 0.4095, 0.1873], ["As", "8c", 0.1222, 0.1099, 0.183], ["As", "8c", 0.1374, 0.1313, 0.8681], ["As", "8c", 0.1758, 0.1791, 0.5014]], "relaxed_in": "r²SCAN+rVV10", "before_relaxation": {"source": "a guess, made by putting other elements into a known structure and scaling its cell", "space_group": "Iba2", "cell": {"a": 12.349, "b": 13.058, "c": 17.441}, "sites": [["Ba", "4a", 0, 0, 0], ["Ba", "8c", 0.0732, 0.2778, 0.0206], ["Ba", "8c", 0.0898, 0.2735, 0.3366], ["Ba", "8c", 0.1596, 0.1735, 0.6783], ["Ba", "8c", 0.1841, 0.446, 0.5497], ["Ba", "8c", 0.1863, 0.4411, 0.8091], ["In", "4a", 0, 0, 0.2853], ["As", "4b", 0, 0.5, 0.4272], ["As", "8c", 0.0334, 0.3962, 0.1812], ["As", "8c", 0.1287, 0.1161, 0.1756], ["As", "8c", 0.146, 0.1381, 0.8671], ["As", "8c", 0.1769, 0.1778, 0.4954]]}}, "notes_on_the_results": {"notes": ["DFT reaches this structure both by itself and after a learned potential has taken the relaxation's first steps. No distortion of lower symmetry was looked for, except any that an order of spins or orbitals brings, so the crystal may be unstable against one.", "Through its 6 to 7 As, each Ba shares faces with 6 to 10 Ba and 0 to 1 In, edges with 2 to 4 Ba and 0 to 2 In, and corners with 14 to 16 Ba and 0 to 2 In. Through its 4 As, In shares faces with 2 Ba, edges with 6 Ba, and corners with 14 Ba.", "No moments survive from a start with parallel spins.", "The band gap is indirect, from Γ to a point near k = (0, 0.43, 0). At their nearest, the two edges' k-points lie 0.20 Å⁻¹ apart. The least direct gap lies at Γ. Here k is in the reciprocal axes of the conventional cell."], "on_the_method": {"known_error": "On compounds with a large volume per atom in our tests, it missed measured formation enthalpies by 0.06 eV per atom and volumes by 1.7% on average. Its competing phases and elements may have used any of our builds. Put on one zero, their energies agreed within 0.13 meV per atom in nine of ten, but about one magnetic run in fifty ended in another state."}}, "run_times": {"relaxation_and_ground_state": ["The learned potential PET-MAD, first guess at the structure, which DFT may not use (42 atoms): 20 s on 4 vCPUs (Intel Xeon).", "r²SCAN+rVV10 single point, 3 runs (42 atoms): from 41 s (2×2×2 k-mesh, spin-polarised) to 45 s (3×3×3 k-mesh) on 16 vCPUs (Intel Xeon), summing to 2.1 min.", "r²SCAN+rVV10 relaxation, 2 runs (42 atoms, 2×2×2 k-mesh): 41 s (5 steps) and 42 s (6 steps) on 16 vCPUs (Intel Xeon).", "r²SCAN+rVV10 single point with band energies, 2 runs (42 atoms, 2×2×2 k-mesh): 66 s (bands at 25 k-points) and 82 s (bands at 18 k-points) on 16 vCPUs (Intel Xeon).", "Together these used 97 vCPU-minutes."]}}